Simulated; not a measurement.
{"formula": "SrHf2S4", "space_group": "Cmcm", "property": "Bader charges", "method": {"name": "r²SCAN, with Bader's analysis of the density", "program": "our DFT code", "known_error": "In our tests on over 100 crystals, our DFT code's and VASP's mean charges of an element differed by 0.01 e in the median, and by about 0.3 e at most, in perchlorates, where our DFT code's match a calculation with all the electrons."}, "notes": ["Sites are numbered by element in the order of the structure's list, and are given only where an element's atoms differ by 0.05 e or more.", "A Bader charge is not an oxidation state: in a salt it's usually smaller, and in an alloy it also counts how the atoms share the space.", "Our own script averages the atoms' charges, and gives any maximum of the density on a bond between two like atoms of a non-metal or metalloid to those atoms.", "Electrons between the atoms, as in an electride, count as an atom's unless the density has a maximum there.", "The values leave out spin–orbit coupling."], "structure": {"cell": {"a": 3.807, "b": 12.164, "c": 12.792}, "sites": [["Sr", "4c", 0, 0.1184, 0.25], ["Hf", "8f", 0, 0.3788, 0.0605], ["S", "4a", 0, 0, 0], ["S", "4c", 0, 0.4348, 0.25], ["S", "8f", 0, 0.2648, 0.609]], "relaxed_in": "r²SCAN", "starting_structure": "a calculated one from the Alexandria database"}, "values": {"mean_charges_e": {"Sr": 1.53, "Hf": 1.99, "S": -1.38}, "charges_of_unlike_sites_e": {"S1": -1.52, "S2": -1.32, "S3": -1.33}, "mean_basin_volumes_Å3": {"Sr": 17.7, "Hf": 13.4, "S": 25.9}}, "ground_state": {"method": "r²SCAN", "program": "our DFT code", "energy_above_hull_meV_per_atom": 79, "magnetic_order": "none"}, "run_times": {"this_property": ["Our DFT code, r²SCAN single point with Bader charges (14 atoms, 324 k-points): 17 s on 16 vCPUs (AMD EPYC)."]}}